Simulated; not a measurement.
{"formula": "VPt9Al2", "space_group": "P4/mmm", "property": "magnetocrystalline anisotropy and orbital moments", "method": {"name": "r²SCAN with spin–orbit coupling, in the projected form, by second variation, summed by tetrahedra", "program": "dft", "known_error": "On 20 ferromagnetic metals in our tests, given their measured structures and orders, it had the measured easy direction for 16 and the anisotropy constant within a factor of two for 10, but another order can reverse its sign. r²SCAN has no unique form for spins that can tilt. On 60 random magnets with small cells, in the DFT code but with smearing, older PAW data and coarser k-meshes, the spin–orbit part in its multicollinear form, which we trust less, differed from the projected form's by a median of 21%, and had the other sign for 6. In the projected form, second variation came within 10% of self-consistent runs for 56 of the 58 of those that had both."}, "notes": ["With so heavy an element, second variation can be a third off a self-consistent result.", "The anisotropy is for 0 K, and includes the dipolar energy. We haven't tested the orbital moments against measurements.", "An element's sites are numbered as they come in the structure.", "The remaining notes are on the crystal's structure and ground state.", "A non-collinear magnetic order, of which none was calculated, may be lower.", "r²SCAN can give a metal moments that are too large, or that the real one lacks, and can choose the wrong order."], "caution": "The crystal's structure or ground state is in some doubt; see the notes after the results.", "values": {"anisotropy_constant_MJ_per_m3": 1.06, "anisotropy_energy_meV_per_magnetic_atom": 1.2, "easy_axis": "c", "direction_is_clear_of_the_k_point_error": true, "spin_magnetisation_T": 0.07, "orbital_moments_μB": {"spins along c": {"V": 0.051, "Pt1": 0.053, "Pt2": 0.005, "Pt3": 0.008, "Pt4": 0.023}, "spins along a": {"V": 0.044, "Pt1": 0.037, "Pt2": 0.006, "Pt3": 0.01, "Pt4": 0.016}}}, "structure": {"cell": {"a": 3.89, "c": 11.676}, "sites": [["V", "1a", 0, 0, 0], ["Pt", "1c", 0.5, 0.5, 0], ["Pt", "2e", 0, 0.5, 0.5], ["Pt", "2h", 0.5, 0.5, 0.3328], ["Pt", "4i", 0, 0.5, 0.1649], ["Al", "2g", 0, 0, 0.3364]], "relaxed_in": "r²SCAN", "starting_structure": "a calculated one, made by putting other elements into a structure from the Materials Project or the Crystallography Open Database and relaxing it with the learned potential PET-OMat"}, "ground_state": {"method": "r²SCAN", "program": "dft", "energy_above_hull_meV_per_atom": 0, "magnetic_order": "ferromagnetic", "kind_of_order_is_decided_in_this_method": false}, "notes_on_the_results": {"notes": ["Spin–orbit coupling is added to the collinear state by second variation. In r²SCAN the spin moments within atomic spheres are V 1.35, Pt1 −0.07, Pt2 −0.03, Pt3 −0.04, Pt4 −0.04 μB.", "The easy axis is c. Spins at right angles to it, along a, cost 1.17 meV per magnetic atom more, so K = 1.06 MJ/m³, to within about 0.07 from the k-points and how they are summed.", "In meV per magnetic atom, the energy along a less that along c is made of +1.21 from spin–orbit coupling in second variation with smearing, −0.04 from removing the smearing and −0.01 from the dipolar fields between the atoms (without a sample's shape). Half the change in each element's spin–orbit energy is V −0.11, Pt +1.38, Al +0.00. That splits what two elements cause together equally between them, and would add up to the first part if second order were exact.", "Orbital moments are means over a site's atoms, projected on orthogonalised (Löwdin) atomic orbitals, in second variation, and positive where parallel to the atom's spin.", "The anisotropy field 2|K|/M would be 39.9 T and the hardness 17.29, but no field, magnetic hardness or energy product is given as a value where μ₀M is under 0.2 T.", "The dipolar part is summed over the spin density of the run without spin–orbit coupling. It leaves out each atom's field on itself, taking an atom to be all the points that lie nearest to it.", "In its projected form, r²SCAN sees the spin density only along the direction that is being tested, so a tilt of the spins away from that direction has no exchange field.", "The finest k-mesh has 1,600 points. The directions' energies are summed on it by tetrahedra, which have no smearing but converge more slowly with the k-mesh. The density, the spin and orbital moments and the elements' shares have a Gaussian smearing of 0.1 eV. The PAW data and the cutoff, of 627 eV, are the defaults of the DFT code.", "The remaining notes are on the crystal's structure and ground state.", "The magnetic order is undecided, since the lowest states are too close to rank with confidence."]}, "run_times": {"this_property": ["r²SCAN single point (12 atoms, 200 k-points, spin-polarised): 35 s on 4 vCPUs (Intel Xeon).", "NumPy and SciPy, dipolar sum over the spin density: 7 s on 4 vCPUs (Intel Xeon).", "r²SCAN single point with force-theorem magnetic anisotropy, continued from the converged state (12 atoms, 200 k-points, 1,600-point k-mesh for the non-self-consistent bands, spin-polarised): 4.1 min on 4 vCPUs (Intel Xeon).", "Together these used 19 vCPU-minutes."]}}